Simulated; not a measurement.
{"material": "amorphous SiO₂/largely crystalline HfO₂ with an oxide layer of 50% Ca and 50% Mg, at 10.9×10¹⁴ cations/cm²", "family": "thinner and thicker dipole layers between amorphous silica and largely crystalline hafnia", "design": {"dopant": "Ca", "codopant": "Mg", "share": 50, "cations": 12}, "added_cations_1e14_per_cm2": {"Ca": 5.44, "Mg": 5.44}, "method": "Learned potentials made this structure. NEP89 quenched the two films, and PET-MAD relaxed them, and then, with every mass set to 25 u, melted the middle of the stack at 5000 K, held it at 3200 K for 4.5 ps, cooled it to 1400 K in 9 ps and then to 100 K, and relaxed it. r²SCAN at 500 eV (PAW, Γ point, dipole correction) then relaxed it for up to 12 steps, towards 0.12 eV/Å. Atoms tagged 0 stayed where the potentials put them, and those tagged 2 moved as one body. The undoped stacks' and crystalline oxides' values were calculated beforehand in the DFT code, with the same PAW files. A threshold shift is the vacuum step of a blank, which is the same stack with a layer of HfO₂, less this stack's. The blank's layer has as many cations as this one. What HSE06 adds to the blank is taken from a blank with eight. No cell was tested for whether bonds still join the silica to the hafnia.", "check_against_measurements": "At this dose the method failed its check. With La, Al and Y, mean shifts from the blank were 0.37 V off, where predicting no shift gives 0.29, though the three came out in the measured order. From the stack with no layer, which wasn't the check's zero, they were 0.20 V off. The measured values were interpolated or scaled from other doses, and the other elements and quantities are unchecked at this one. No measured shift was compared for Ca. Measured with Mg alone, in other stacks: −0.2 V (Ritzenthaler et al., ICICDT 2015) and −0.5 V (Sato et al., VLSI Symposium 2008), both at unknown doses.", "limits": "There is no silicon channel, gate metal or fixed charge, and the layer was put at the interface by hand. The potentials have no explicit long-range electrostatics. PET-MAD's energies favour large dipoles more than r²SCAN's do, so it probably exaggerates differences between layers. The slab's free faces can set its gap. The melt's height is fixed by an assumed volume for each oxide, which the added thickness mostly repeats.", "note": "This is one small glass. Its step scatters from glass to glass by 0.6 to 1.2 V, depending on the layer, so only the mean of many is a prediction. A state's shares are as the DFT code divides it among the atoms, and another division would give other shares.", "zero_of_the_shifts": "The blank only adds HfO₂ to HfO₂, which should shift nothing, yet its vacuum step lies 0.41 ± 0.05 V from that of the stack with no layer, for an unknown cause. So the zero of these shifts is unsure by about that much, and those from the blank were mostly more negative than the measured ones.", "threshold_shift_of_all_cells_V": {"mean": -1.0, "standard_error": 0.08, "cells": 127, "mean_from_the_stack_with_no_layer": -0.579}, "r2SCAN": {"vacuum_step_hafnia_less_silica_eV": -0.963, "slab_gap_eV": 4.044, "highest_filled_state_shares": {"O": 0.94, "Si": 0.01, "Hf": 0.02, "Mg": 0.02, "Ca": 0.01}, "lowest_empty_state_shares": {"O": 0.4, "Si": 0.0, "Hf": 0.6, "Mg": 0.0, "Ca": 0.0}, "threshold_shift_V": -0.121, "largest_force_left_eV_per_angstrom": 0.078, "dopants": {"Ca": {"effective_coordination_number": 4.4, "oxygen_bond_angstrom": 2.338, "share_of_its_oxygens_on_Si": 0.76, "share_of_its_oxygens_on_Hf": 0.4}, "Mg": {"effective_coordination_number": 4.2, "oxygen_bond_angstrom": 2.006, "share_of_its_oxygens_on_Si": 0.55, "share_of_its_oxygens_on_Hf": 0.55}}, "Si_O_Si_bridges": 38, "oxygens_on_one_Si": 20, "O_O_bonds": 0}, "structure_from_the_learned_potentials": {"cell_angstrom": [10.5, 10.5, 29.0], "elements": "O O O Si O O Si O O Si Si Si O O Si Si O Si O Si O Si Si Si O O Si O Si O O O Si Si O O Si O O Si O O Si O O O O O O O O O O Si O Si Si O O Si O O O O O O O O Si O O O O O O O Hf Hf Hf Hf Hf Hf O Hf O Hf O O O O Hf O Hf O O O Hf O O Hf O O O O O O Hf Hf O O O O Hf Hf O O O O O O O O O O Hf O O O O O Hf Hf Hf Hf O Hf O Hf O O O O O Hf O O O Mg O Mg O Ca Ca O Ca O Ca Ca O Ca Mg Mg O O O Mg Mg O", "tags": "100100001000001110111101111100100010100001000010111100110001100001110101211222212111111212221122221122111111212121212111212221212211222212121221111111111111111111111111", "positions_angstrom": [[9.317, 10.26, 15.7], [1.394, 6.51, 7.367], [8.62, 4.161, 5.11], [0.375, 5.94, 10.674], [8.257, 10.079, 8.65], [5.277, 7.773, 5.582], [3.845, 8.242, 6.15], [9.301, 0.424, 6.548], [4.989, 8.203, 10.219], [4.896, 7.31, 8.86], [1.675, 0.043, 8.736], [8.517, 4.153, 8.238], [9.757, 8.275, 7.281], [2.667, 0.768, 7.699], [7.636, 0.72, 9.767], [6.024, 10.374, 12.085], [6.917, 0.757, 13.1], [6.628, 7.547, 6.436], [4.401, 5.881, 9.349], [8.211, 9.302, 16.398], [4.024, 2.318, 9.941], [7.208, 6.609, 15.479], [4.367, 3.67, 6.153], [5.558, 7.538, 11.594], [8.746, 1.286, 10.747], [9.471, 5.784, 11.611], [7.907, 5.439, 11.141], [1.612, 6.37, 11.624], [2.022, 5.938, 5.985], [6.277, 7.185, 8.003], [7.0, 6.801, 11.272], [3.202, 4.806, 6.018], [3.911, 0.792, 6.688], [8.727, 9.536, 7.199], [6.62, 2.061, 9.344], [3.847, 7.892, 7.754], [3.363, 1.247, 11.049], [3.892, 2.138, 5.73], [4.679, 3.568, 7.742], [0.535, 7.675, 8.088], [0.061, 2.708, 6.279], [2.459, 2.085, 12.112], [7.195, 4.681, 5.78], [7.486, 8.92, 6.368], [1.434, 8.998, 8.332], [0.747, 5.16, 5.268], [2.052, 2.521, 14.849], [3.81, 9.864, 5.907], [0.067, 7.078, 9.525], [6.611, 10.282, 10.594], [5.787, 7.036, 14.874], [0.492, 0.784, 13.617], [7.202, 4.192, 7.318], [10.064, 4.243, 5.93], [4.571, 6.468, 12.365], [1.828, 6.663, 15.696], [5.148, 2.332, 8.671], [7.341, 6.294, 5.719], [0.371, 0.977, 8.534], [1.335, 2.174, 13.422], [2.292, 0.3, 10.227], [2.702, 7.331, 5.395], [9.688, 4.899, 7.381], [8.979, 2.593, 8.355], [5.714, 4.137, 5.302], [0.817, 4.526, 10.02], [3.065, 6.583, 16.785], [8.198, 4.834, 9.646], [9.943, 1.676, 7.403], [0.371, 3.29, 12.804], [5.21, 1.019, 7.684], [6.688, 9.847, 16.442], [10.011, 0.74, 23.89], [1.008, 1.552, 17.856], [6.333, 1.829, 19.7], [1.262, 3.133, 21.874], [3.014, 4.55, 22.355], [1.262, 1.888, 23.462], [8.268, 7.132, 23.465], [10.037, 5.327, 18.008], [6.514, 4.551, 22.355], [8.21, 2.819, 19.755], [5.795, 8.831, 12.582], [8.102, 8.178, 19.722], [0.399, 6.583, 16.463], [2.964, 0.394, 18.237], [4.689, 4.603, 18.376], [8.273, 8.382, 21.882], [7.114, 4.374, 12.032], [1.264, 5.661, 22.075], [10.015, 9.796, 22.368], [1.265, 8.382, 21.882], [1.207, 2.919, 19.749], [6.553, 2.208, 16.526], [10.018, 8.428, 23.844], [3.013, 8.43, 23.838], [8.263, 1.885, 23.46], [3.012, 3.183, 23.83], [9.826, 4.118, 16.245], [7.712, 3.734, 15.914], [10.012, 3.181, 23.835], [4.763, 0.412, 22.071], [10.028, 9.298, 20.174], [8.681, 9.165, 17.993], [6.608, 9.587, 20.25], [3.154, 0.114, 16.252], [4.868, 8.534, 19.802], [2.922, 5.572, 18.548], [4.765, 5.665, 22.067], [0.987, 6.484, 19.067], [6.511, 3.182, 23.826], [2.892, 4.325, 20.256], [3.011, 9.798, 22.364], [6.295, 0.831, 17.883], [3.018, 5.988, 23.883], [6.557, 4.258, 20.274], [8.265, 0.408, 22.076], [10.044, 4.22, 20.062], [8.232, 3.966, 18.149], [4.719, 9.726, 18.198], [3.013, 0.742, 23.886], [6.282, 7.252, 19.268], [1.261, 0.41, 22.077], [4.761, 3.138, 21.871], [6.513, 9.799, 22.363], [2.909, 1.816, 19.812], [6.515, 5.988, 23.882], [4.447, 1.854, 17.907], [8.269, 3.133, 21.874], [8.266, 5.661, 22.071], [10.043, 0.256, 18.616], [4.692, 3.067, 19.693], [4.762, 1.888, 23.456], [4.766, 7.134, 23.461], [10.014, 5.986, 23.887], [10.015, 4.548, 22.359], [1.436, 4.149, 18.012], [1.265, 7.133, 23.466], [8.738, 6.505, 18.97], [6.516, 8.43, 23.835], [2.991, 9.646, 20.197], [4.764, 8.387, 21.879], [6.511, 0.742, 23.884], [1.441, 8.256, 19.768], [4.506, 0.527, 11.91], [2.26, 8.022, 14.805], [10.09, 1.629, 20.079], [0.944, 3.013, 16.423], [8.499, 2.712, 14.385], [6.718, 5.424, 18.659], [8.315, 1.22, 18.315], [4.373, 2.45, 15.606], [10.111, 4.976, 14.01], [5.846, 3.699, 14.464], [3.091, 4.782, 10.52], [7.909, 5.546, 14.453], [1.189, 9.964, 15.386], [4.477, 8.605, 15.962], [7.026, 5.63, 16.748], [10.472, 2.547, 10.694], [8.98, 0.883, 14.028], [7.007, 2.756, 13.126], [8.235, 7.836, 15.736], [1.266, 9.502, 18.17], [1.869, 5.547, 14.52], [5.977, 5.405, 13.514], [2.69, 6.752, 13.165], [3.329, 7.204, 19.634]]}, "structure_after_r2SCAN": {"cell_angstrom": [10.5, 10.5, 29.0], "elements": "O O O Si O O Si O O Si Si Si O O Si Si O Si O Si O Si Si Si O O Si O Si O O O Si Si O O Si O O Si O O Si O O O O O O O O O O Si O Si Si O O Si O O O O O O O O Si O O O O O O O Hf Hf Hf Hf Hf Hf O Hf O Hf O O O O Hf O Hf O O O Hf O O Hf O O O O O O Hf Hf O O O O Hf Hf O O O O O O O O O O Hf O O O O O Hf Hf Hf Hf O Hf O Hf O O O O O Hf O O O Mg O Mg O Ca Ca O Ca O Ca Ca O Ca Mg Mg O O O Mg Mg O", "tags": "100100001000001110111101111100100010100001000010111100110001100001110101211222212111111212221122221122111111212121212111212221212211222212121221111111111111111111111111", "positions_angstrom": [[9.522, 10.159, 15.407], [1.394, 6.51, 7.367], [8.62, 4.161, 5.11], [0.356, 5.907, 10.598], [8.257, 10.079, 8.65], [5.277, 7.773, 5.582], [3.845, 8.242, 6.15], [9.301, 0.424, 6.548], [4.987, 8.206, 10.207], [4.896, 7.31, 8.86], [1.675, 0.043, 8.736], [8.517, 4.153, 8.238], [9.757, 8.275, 7.281], [2.667, 0.768, 7.699], [7.61, 0.701, 9.764], [5.976, 10.321, 12.046], [6.88, 0.684, 13.045], [6.628, 7.547, 6.436], [4.399, 5.884, 9.346], [8.434, 9.15, 16.065], [4.036, 2.293, 9.902], [7.408, 6.492, 15.183], [4.367, 3.67, 6.153], [5.565, 7.503, 11.56], [8.687, 1.27, 10.788], [9.477, 5.76, 11.562], [7.906, 5.442, 11.105], [1.605, 6.339, 11.52], [2.022, 5.938, 5.985], [6.277, 7.185, 8.003], [7.028, 6.82, 11.249], [3.202, 4.806, 6.018], [3.911, 0.792, 6.688], [8.727, 9.536, 7.199], [6.622, 2.056, 9.34], [3.847, 7.892, 7.754], [3.374, 1.234, 10.99], [3.892, 2.138, 5.73], [4.679, 3.568, 7.742], [0.535, 7.675, 8.088], [0.061, 2.708, 6.279], [2.504, 2.193, 11.947], [7.195, 4.681, 5.78], [7.486, 8.92, 6.368], [1.434, 8.998, 8.332], [0.747, 5.16, 5.268], [2.15, 2.361, 14.639], [3.81, 9.864, 5.907], [0.027, 7.077, 9.499], [6.56, 10.256, 10.551], [5.944, 6.891, 14.668], [0.554, 0.778, 13.264], [7.202, 4.192, 7.318], [10.064, 4.243, 5.93], [4.584, 6.398, 12.26], [1.98, 6.628, 15.474], [5.148, 2.332, 8.671], [7.341, 6.294, 5.719], [0.371, 0.977, 8.534], [1.376, 2.185, 13.223], [2.307, 0.257, 10.217], [2.702, 7.331, 5.395], [9.688, 4.899, 7.381], [8.979, 2.593, 8.355], [5.714, 4.137, 5.302], [0.785, 4.505, 9.921], [3.221, 6.584, 16.547], [8.209, 4.882, 9.603], [9.943, 1.676, 7.403], [0.443, 3.362, 12.689], [5.21, 1.019, 7.684], [6.911, 9.68, 16.148], [10.212, 0.581, 23.548], [1.206, 1.4, 17.52], [6.525, 1.678, 19.389], [1.463, 2.974, 21.532], [3.216, 4.392, 22.013], [1.463, 1.729, 23.12], [8.469, 6.974, 23.123], [10.21, 5.202, 17.742], [6.715, 4.393, 22.012], [8.397, 2.629, 19.433], [5.726, 8.794, 12.568], [8.295, 8.044, 19.391], [0.528, 6.478, 16.184], [3.159, 0.255, 17.933], [4.888, 4.476, 18.03], [8.474, 8.223, 21.54], [7.053, 4.328, 11.86], [1.465, 5.502, 21.732], [10.216, 9.638, 22.026], [1.467, 8.223, 21.54], [1.404, 2.77, 19.42], [6.749, 2.03, 16.25], [10.219, 8.27, 23.502], [3.214, 8.272, 23.496], [8.464, 1.727, 23.118], [3.213, 3.024, 23.488], [9.982, 4.007, 15.967], [7.862, 3.598, 15.651], [10.214, 3.023, 23.493], [4.964, 0.253, 21.729], [10.231, 9.154, 19.834], [8.921, 8.956, 17.641], [6.799, 9.451, 19.897], [3.396, 0.041, 15.924], [5.063, 8.379, 19.461], [3.121, 5.436, 18.234], [4.966, 5.506, 21.725], [1.18, 6.336, 18.763], [6.712, 3.023, 23.484], [3.099, 4.178, 19.919], [3.213, 9.64, 22.022], [6.483, 0.653, 17.59], [3.219, 5.829, 23.541], [6.742, 4.102, 19.944], [8.467, 0.25, 21.734], [10.247, 4.07, 19.726], [8.396, 3.776, 17.844], [4.901, 9.567, 17.854], [3.214, 0.583, 23.544], [6.477, 7.12, 18.924], [1.462, 0.251, 21.735], [4.962, 2.98, 21.529], [6.714, 9.641, 22.021], [3.094, 1.668, 19.493], [6.716, 5.83, 23.54], [4.644, 1.706, 17.622], [8.47, 2.974, 21.532], [8.467, 5.503, 21.729], [10.247, 0.097, 18.276], [4.893, 2.934, 19.355], [4.963, 1.729, 23.114], [4.968, 6.976, 23.119], [10.215, 5.828, 23.545], [10.216, 4.389, 22.017], [1.634, 4.018, 17.7], [1.466, 6.975, 23.124], [8.914, 6.331, 18.744], [6.717, 8.272, 23.493], [3.191, 9.505, 19.853], [4.966, 8.228, 21.537], [6.712, 0.583, 23.542], [1.644, 8.113, 19.428], [4.46, 0.488, 11.9], [2.342, 7.998, 14.569], [10.299, 1.471, 19.737], [1.081, 2.905, 16.163], [8.605, 2.587, 14.121], [6.929, 5.286, 18.368], [8.497, 1.013, 18.028], [4.527, 2.231, 15.345], [10.291, 5.088, 13.892], [5.94, 3.571, 14.289], [3.067, 4.73, 10.477], [8.026, 5.396, 14.152], [1.399, 10.02, 15.051], [4.668, 8.538, 15.628], [7.327, 5.56, 16.492], [10.41, 2.558, 10.644], [9.049, 0.764, 13.748], [7.084, 2.68, 12.914], [8.454, 7.732, 15.301], [1.482, 9.348, 17.82], [2.084, 5.492, 14.32], [5.96, 5.275, 13.383], [2.75, 6.77, 12.977], [3.522, 7.052, 19.338]]}, "run_times": ["melt and quench of 2 cells with the learned potential PET-MAD, 64 runs (168 atoms): 3,122 to 6,261 s each on 4 vCPUs (AMD EPYC, Intel Xeon).", "r²SCAN relaxation, 127 runs (168 atoms): 114 to 1,164 s each on 16 vCPUs (AMD EPYC, Intel Xeon).", "HSE06 single point, 4 runs (168 atoms): 612 to 856 s each on 16 vCPUs (AMD EPYC, Intel Xeon)."]}